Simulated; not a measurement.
{"formula": "YSc2In3Se6", "space_group": "C2/m", "property": "point defect", "of": {"defect": "F on Se's site", "site": ["Se", "4i", 0.2799, 0, 0.7994]}, "method": {"name": "r²SCAN+rVV10 supercell at one k-point, searched from several starting structures in PBEsol, corrected for its size, and set against HSE06's band edges", "program": "VASP 6.6.1, with our DFT code for the band edges and the permittivity, and pydefect 0.10.1 for the correction"}, "notes": ["Charges from +1 to −1 were calculated, in a supercell of 48 atoms whose images lie 11.2 Å apart. There, at one mean-value k-point, away from Γ, VASP relaxed eleven defect structures with PBEsol, and then, with r²SCAN+rVV10, the best at each charge that the defect held. A relaxation stops, often at its first step in the second functional, once it is predicted to gain under 4 meV more in the first or 8 meV in the second, and that gain is counted. One that runs out of steps may have up to 50 meV left. The size correction (after Kumagai and Oba) uses a static permittivity of 30 to 54 by axis. Of two sites it is on the one that is lowest at a charge of +1, by 0.06 eV in PBEsol. Its other charges were started only there, and on another site its levels may differ.", "F₂ is taken as no richer than at 1000 K and 1 bar, and all else is at 0 K.", "Only the nearest neighbours are listed, so longer bonds may be left out."], "caution": "Some of these results are doubtful; see the notes after them.", "values": {"host_band_gap_eV": 0.73, "stable_charges": [1, 0], "transition_levels": [{"charges": "+1/0", "above_valence_band_eV": 0.71, "below_conduction_band_eV": 0.02, "kind": "shallow donor"}], "formation_energy_with_fermi_level_at_valence_band_top_eV": {"+1": 1.26, "0": 1.98}, "formation_energy_with_fermi_level_in_mid_gap_eV": 1.63, "growth_for_these_energies": {"favours_the_defect": "most", "chemical_potentials_from_elements_at_0_K_eV": {"F": -4.89, "Se": -1.31}, "in_equilibrium_with": ["the phases into which the crystal would decompose, in its place", "elemental In", "solid InSe from the Materials Project", "solid Y₂Se₃ from the Materials Project", "solid YSeF (structure by analogy)"]}}, "structure": {"cell": {"a": 6.879, "b": 11.895, "c": 7.959, "beta": 106.67}, "sites": [["Y", "2a", 0, 0, 0], ["Sc", "4g", 0, 0.3332, 0], ["In", "2d", 0, 0.5, 0.5], ["In", "4h", 0, 0.1625, 0.5], ["Se", "4i", 0.2799, 0, 0.7994], ["Se", "8j", 0.2414, 0.1733, 0.2053]], "relaxed_in": "r²SCAN+rVV10", "starting_structure": "a calculated one from the Alexandria database"}, "ground_state": {"method": "r²SCAN+rVV10", "program": "our DFT code", "energy_above_hull_meV_per_atom": 40, "magnetic_order": "none"}, "notes_on_the_results": {"notes": ["Aligned by the mean electrostatic potential, HSE06's valence-band top lies 0.09 eV below r²SCAN+rVV10's, and its conduction-band bottom 0.18 eV above r²SCAN+rVV10's, whose gap is 0.46 eV with the supercell's settings. Unless it is said below, a deep level stays put while those edges move, so its depth changes by that edge's shift.", "The level (+1/0) is shallow: no deeper state of its electron was found by a search that began in PBEsol, and a hydrogen-like model with a calculated band mass of 1.7 free-electron masses binds it by roughly 0.016 eV.", "At a charge of +1, it has 2 Sc at 2.30 to 2.35 Å and 1 Y at 2.33 Å, where Se had 2 Sc at 2.72 Å, 1 Y at 2.83 Å and 3 In at 3.17 to 3.24 Å (of which 3 In are now 3.90 to 4.00 Å away), and lies 0.9 Å off the site.", "These energies put the crystal 40 meV per atom above its competing phases of other formulas, so it is taken as level with them, which narrows the chemical potentials' range or fixes them.", "At a charge of −1 the extra electrons spread widely from each of the search's usual starting structures that settled in PBEsol, whose conduction band lies too low. So four distorted starting structures were relaxed again at a k-point where that band lies 0.27 eV higher. None gave a settled structure with those electrons localised in the gap. A DX centre isn't ruled out.", "The remaining notes are on the crystal's structure and ground state.", "In r²SCAN+rVV10, a gap as narrow as this crystal's is often half the real one, or less."], "on_the_method": {"known_error": "Twenty donors' levels were 0.15 eV from measured ones on average, but the seven deeper than 0.1 eV were 0.4 off and the worst 1.4; formation energies were 0.5 eV off for Schottky and Frenkel pairs, nearly all in halides, and a like calculation of neutral oxygen vacancies was 0.8 eV off."}}, "run_times": {"this_property": ["Our DFT code, r²SCAN single point (12 atoms, 30 k-points): 13 s on 4 vCPUs (AMD EPYC).", "Our DFT code, r²SCAN single point (12 atoms, 160 k-points): 11 s on 16 vCPUs (AMD EPYC).", "Our DFT code, r²SCAN single point with band energies, 2 runs (12 atoms, 84 k-points): 10 s (bands at 36 k-points) and 17 s (bands at 135 k-points) on 16 vCPUs (AMD EPYC).", "Our DFT code, HSE06 single point with band energies (12 atoms, 48 k-points, bands at 4 k-points): 3.6 min on 16 vCPUs (AMD EPYC).", "Our DFT code, r²SCAN single point with band energies (12 atoms, 63 k-points, bands at 4 k-points): 14 s on 4 vCPUs (AMD EPYC).", "Our DFT code, r²SCAN DFPT Γ-point phonons, permittivity and Born charges with their ground state (12 atoms, 84 k-points, 525-point k-mesh for the density and further k-points of its own for the field's response): 5.2 min on 16 vCPUs (AMD EPYC).", "pydefect, finite-size charge corrections, 10 runs: 2 to 3 s each on 4 vCPUs, summing to 22 s.", "Its runs, timed or not, include those on the perfect crystal, and any on an element, but not those behind its hull of competing phases."]}}